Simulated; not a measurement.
{"formula": "CaMnF6", "space_group": "Fm-3m", "property": "surface energy and band edges", "of": {"face": "(3 1 1)", "terminations": ["F, with half a plane of Ca at 0.41 Å and 2 F at 1.09 Å beneath it as cut", "F, with half a plane of Ca at 0.41 Å and 2 F at 1.09 Å beneath it as cut"]}, "method": {"name": "r²SCAN+U (U = 1.7 eV on Mn) on a slab, with HSE06 for the band edges that are marked so", "program": "dft", "known_error": "Magnets with a gap are untested, and on ten faces of other crystals ionisation energies were on average 0.8 eV too low in r²SCAN and 0.4 eV off in HSE06, and up to 1.7 and 1.1 too low. No slab in those tests had a U."}, "notes": ["The slab was started in the crystal's magnetic order, and no other was tried at the face.", "The band edges are the crystal's own, and leave out the face's states in the gap, which either side may hold.", "The moments are sizes, for each element's outermost atoms, however deep those lie. Each is within a sphere whose radius is about 0.4 of its atom's shortest bond, so a change in that bond at the face changes the value by that alone.", "The cut isn't flat, but goes round some atoms.", "The cut breaks 9.2 Ca–F (2.24 Å) bonds per nm², for the two new faces together.", "The slab's two sides end in the same planes, but their atoms may lie differently, so its energy and stress are their means, and any pair of numbers has one for each.", "With a U, the d or f electrons at a face may have several states, and no other was sought.", "The slab is bare and stoichiometric. A learned potential (PET-OMat) chose its cut and starting positions, from which r²SCAN+U relaxed it, with its middle held. A reconstruction may have been missed.", "The remaining notes are on the crystal's structure and ground state.", "In our tests on five chlorides and bromides, the gap in r²SCAN with a U was up to 1.5 eV too narrow. We have tested no fluoride, whose gap may be several eV too narrow.", "r²SCAN+U can choose the wrong magnetic order, or give one to a crystal that really has none."], "caution": "Some of these results are doubtful; see the notes after them.", "structure": {"cell": {"a": 8.097}, "sites": [["Ca", "4a", 0, 0, 0], ["Mn", "4b", 0.5, 0.5, 0.5], ["F", "24e", 0.277, 0, 0]], "relaxed_in": "r²SCAN+U (U = 1.7 eV on Mn)", "starting_structure": "a calculated one from the Alexandria database", "slab": {"atoms": 128, "thickness_A": 19.5, "surface_cell": {"a": 9.92, "b": 11.45, "gamma": 106.8}}}, "values": {"mean_surface_energy_J_per_m2": 0.4, "ionisation_energy_eV": [9.8, 9.81], "electron_affinity_eV": [5.94, 5.95], "ionisation_energy_hse06_eV": [11.05, 11.07], "electron_affinity_hse06_eV": [5.55, 5.57], "filled_surface_states_above_valence_top_eV": 0.77, "empty_surface_states_below_conduction_bottom_eV": 0.16, "mean_tensile_surface_stress_averaged_over_directions_N_per_m": 0.9, "outer_atoms_move_out_from_slab_middle_A": [{"F": {"least": -1.06, "greatest": -0.38}}, {"F": {"least": -1.5, "greatest": -0.38}}], "moment_within_spheres_of_topmost_atoms_μB": [{"Mn": 2.45}, {"Mn": 2.45}], "their_moment_within_spheres_in_the_crystal_μB": [{"Mn": 2.48}, {"Mn": 2.48}]}, "ground_state": {"method": "r²SCAN+U", "program": "dft", "energy_above_hull_meV_per_atom": 12, "magnetic_order": "antiferromagnetic"}, "notes_on_the_results": {"notes": ["Relaxing moves F atoms by up to 2.6 Å, so the values are of a face that has rearranged, and may no longer end as it was cut.", "The surface stress isn't converged with thickness: a thinner slab gives 0.6 N/m.", "The remaining notes are on the crystal's structure and ground state.", "The crystal lies 12 meV per atom above another structure of this formula, one from the Materials Project in space group R-3."]}, "run_times": {"this_property": ["The learned potential PET-OMat, first guess at the structure, which DFT may not use (16 atoms): 14 s on 4 vCPUs (AMD EPYC).", "The learned potential PET-OMat, screening and relaxations of candidate slabs, 3 runs (at most 96 atoms): from 3.9 min (1 face) to 5.7 min (7 faces) on 16 vCPUs, summing to 15 min.", "r²SCAN+U relaxation in a fixed cell, 6 runs (spin-polarised, cell with vacuum): from 12 s (32 atoms, 9 k-points, 4 steps) to 5.0 min (128 atoms, 4 k-points, 13 steps) on 16 vCPUs (AMD EPYC), summing to 9.9 min.", "r²SCAN+U single point, 8 runs (spin-polarised, cell with vacuum): from 12 s (32 atoms, 16 k-points) to 2.0 min (128 atoms, 6 k-points) on 16 vCPUs (AMD EPYC), summing to 6.7 min.", "r²SCAN+U single point, 4 runs (spin-polarised): from 6 s (16 atoms, 48 k-points) to 24 s (32 atoms, 9 k-points, cell with vacuum) on 4 vCPUs (AMD EPYC), summing to 50 s.", "r²SCAN+U single point with band energies, 3 runs (spin-polarised, cell with vacuum): from 80 s (48 atoms, 16 k-points, bands at 17 k-points) to 5.1 min (128 atoms, 6 k-points, bands at 14 k-points) on 16 vCPUs, summing to 8.8 min.", "r²SCAN+U single point with band energies (16 atoms, 32 k-points, bands at 1 k-point, spin-polarised): 5 s on 4 vCPUs (AMD EPYC).", "HSE06 single point with band energies (16 atoms, 32 k-points, bands at 2 k-points, spin-polarised): 48 s on 16 vCPUs (Intel Xeon).", "HSE06 single point, 3 runs (spin-polarised, cell with vacuum): from 1.7 min (32 atoms, 9 k-points) to 3.8 min (80 atoms, 4 k-points) on 16 vCPUs, summing to 7.4 min.", "Together these used 13 vCPU-hours.", "These runs were for 3 cuts of its faces together."]}}